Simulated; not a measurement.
{"formula": "MgGa4O7", "space_group": "C2/c", "property": "point defect", "of": {"defect": "interstitial O"}, "method": {"name": "HSE06 supercell at one k-point, with the atoms held where r²SCAN left them after a search in PBEsol, and corrected for its size", "program": "VASP 6.6.1, with our DFT code for the band gap and the permittivities, and pydefect 0.10.1 for the correction"}, "notes": ["Charges from +2 to −2 were calculated, in a supercell of 96 atoms whose images lie 10.4 Å apart. There, at one mean-value k-point, away from Γ, VASP relaxed 16 defect structures with PBEsol, and then, with r²SCAN, the best at each charge that the defect held. A relaxation stops, often at its first step in the second functional, once it is predicted to gain under 4 meV more in the first or 8 meV in the second, and that gain is counted. One that runs out of steps may have up to 50 meV left. The size correction (after Kumagai and Oba) uses a static permittivity of 6 to 26 by axis.", "Each charge's spin was chosen at a k-point that splits degenerate levels, and in PBEsol unless another came close there, so a higher one may be the true one. Only its likeliest places were calculated, so a lower one may have been missed. Only the nearest neighbours are listed, so longer bonds may be left out.", "The remaining notes are on the crystal's structure and ground state.", "The gap in r²SCAN is typically 20 to 30% too narrow, by our tests."], "caution": "Some of these results are doubtful; see the notes after them.", "structure": {"cell": {"a": 12.581, "b": 8.856, "c": 5.471, "beta": 104.97}, "sites": [["Mg", "4e", 0, 0.2194, 0.25], ["Ga", "8f", 0.1212, 0.4359, 0.7133], ["Ga", "8f", 0.1465, 0.0836, 0.8319], ["O", "4e", 0, 0.4541, 0.25], ["O", "8f", 0.1014, 0.2414, 0.6141], ["O", "8f", 0.1053, 0.0849, 0.1302], ["O", "8f", 0.1994, 0.4364, 0.0553]], "relaxed_in": "r²SCAN", "starting_structure": "a guess, made by putting other elements into another crystal's structure, and relaxing or resizing it with learned potentials"}, "values": {"host_band_gap_eV": 4.5, "stable_charges": [2, 1, 0, -1, -2], "transition_levels": [{"charges": "+2/+1", "above_valence_band_eV": 0.54, "below_conduction_band_eV": 3.97}, {"charges": "+1/0", "above_valence_band_eV": 1.78, "below_conduction_band_eV": 2.73}, {"charges": "0/-1", "above_valence_band_eV": 2.85, "below_conduction_band_eV": 1.66}, {"charges": "-1/-2", "above_valence_band_eV": 3.07, "below_conduction_band_eV": 1.43}]}, "ground_state": {"method": "r²SCAN", "program": "our DFT code", "energy_above_hull_meV_per_atom": 41, "magnetic_order": "none"}, "notes_on_the_results": {"notes": ["VASP then ran HSE06 on five of the defect's structures and on the perfect cell, with the atoms held. Those are the states that were stable in r²SCAN or might become so, and the hybrid hasn't tested any other charge. The valence-band top is the perfect cell's highest level, moved by r²SCAN's step from its k-point to the true top, and the gap of 4.5 eV is HSE06's by our DFT code.", "As the Fermi level rises through the gap, the defect's charge goes from +2 to +1, then 0, then −1, then −2. (+2/+1) lies 0.54 eV above the valence-band top and 3.97 eV below the conduction-band bottom. (+1/0) lies 1.78 eV above the valence-band top and 2.73 eV below the conduction-band bottom. (0/−1) lies 2.85 eV above the valence-band top and 1.66 eV below the conduction-band bottom. (−1/−2) lies 3.07 eV above the valence-band top and 1.43 eV below the conduction-band bottom.", "Counting from the valence-band top, the study from r²SCAN's energies, in the same gap, has (+2/+1) at 0.51 eV; (+1/0) at 1.56 eV; (0/−1) at 2.52 eV; (−1/−2) at 3.07 eV.", "At a charge of −2, it has 4 Ga at 2.01 to 2.22 Å and 1 Mg at 2.21 Å, and 2 O atoms have moved 0.8 to 0.9 Å away from it. At a charge of −1, with one unpaired electron and 73% of the atoms' spin on two O, it has 4 Ga at 2.14 to 2.27 Å, 2 O at 2.23 to 2.29 Å and 1 Mg at 2.58 Å. At a charge of 0, it has 1 O at 1.60 Å. At a charge of +1, with one unpaired electron and 74% of the atoms' spin on one O, it has 1 O at 1.39 Å. At a charge of +2, it has 2 O at 1.48 to 1.51 Å.", "At a charge of +2, HSE06 leaves a force of 1.3 eV/Å, net of any in the perfect cell, on an atom, so that state might gain up to some tenths of an eV by relaxing.", "The charge −1 is stable by only 0.11 eV, which is within this method's error, so it may not be stable at all. In the study in r²SCAN, the last hole at a charge of +2 is bound hardly more deeply, if at all, than one that traps itself in the perfect crystal, which gains 0.90 eV with its self-interaction avoided. So it may belong or pass to the host, and that charge may not be stable. HSE06 often makes so wide a gap too narrow, by a few tenths of an eV or, in the widest, by over 2 eV, so levels may lie further from one edge or both than is given, and one just inside the true gap may be missed."], "on_the_method": {"known_error": "This sort of defect wasn't checked systematically, but donors' levels deeper than 0.1 eV were 0.3 eV from measured ones on average, and anion vacancies' 0.5 eV."}}, "run_times": {"this_property": ["Our DFT code, r²SCAN single point (24 atoms, 36 k-points): 10 s on 4 vCPUs (Intel Xeon).", "Our DFT code, HSE06 single point with band energies (24 atoms, 30 k-points, bands at 2 k-points): 93 s on 16 vCPUs (Intel Xeon).", "Our DFT code, r²SCAN single point with band energies (24 atoms, 64 k-points, bands at 4 k-points): 21 s on 4 vCPUs (Intel Xeon).", "Our DFT code, r²SCAN DFPT Γ-point phonons, permittivity and Born charges with their ground state (24 atoms, 36 k-points, further k-points of its own for the field's response): 65 s on 16 vCPUs (AMD EPYC).", "pydefect, finite-size charge corrections, 19 runs: 2 to 4 s each on 4 vCPUs (AMD EPYC), summing to 51 s.", "Its runs, timed or not, include those on the perfect crystal, and the semilocal search for the defect's structures."]}}